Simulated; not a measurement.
{"formula": "CaZn2In", "space_group": "Pmma", "property": "surface energy and work function", "of": {"face": "(1 0 1)", "termination": "half a plane of Zn, with Ca at 0.25 Å beneath it as cut"}, "method": {"name": "r²SCAN on a slab", "program": "dft", "known_error": "In our r²SCAN tests, work functions were 0.2 eV too low on average and up to 0.7 (37 faces of 16 crystals), and five elements' mean surface energies within 21% of measurement; compounds' are untested."}, "notes": ["The surface stress is rough: in our test on one face of a metal, it went from 0.8 to 1.9 N/m with the mesh and the thickness.", "The cut leaves half of one plane on each side, and a face that ends in a whole plane can have very different values.", "The cut breaks 25.7 Ca–Zn (3.03 to 3.41 Å), 10.3 Ca–In (3.39 Å), 10.3 Zn–Zn (2.60 to 2.97 Å), 2.6 Ca–Ca (3.87 Å), 2.6 In–In (3.40 Å) and 2.6 Zn–In (2.96 Å) bonds per nm², for the two new faces together.", "The slab is bare and stoichiometric. A learned potential (PET-OMat) chose its cut and starting positions, from which r²SCAN relaxed it. A reconstruction may have been missed, and no other thickness was tried."], "structure": {"cell": {"a": 5.214, "b": 4.267, "c": 7.499}, "sites": [["Ca", "2e", 0.25, 0, 0.3093], ["Zn", "2b", 0, 0.5, 0], ["Zn", "2e", 0.25, 0, 0.9052], ["In", "2f", 0.25, 0.5, 0.6456]], "relaxed_in": "r²SCAN", "starting_structure": "a calculated one, made by putting other elements into a structure from the Materials Project or the Crystallography Open Database and relaxing it with the learned potential PET-OMat", "slab": {"atoms": 48, "thickness_A": 12.8, "surface_cell": {"a": 8.53, "b": 9.13, "gamma": 90.0}}}, "values": {"surface_energy_J_per_m2": 0.94, "work_function_eV": 3.23, "tensile_surface_stress_averaged_over_directions_N_per_m": 0.9, "outer_atoms_move_out_from_slab_middle_A": {"Zn": -0.21}}, "ground_state": {"method": "r²SCAN", "program": "dft", "energy_above_hull_meV_per_atom": 33, "magnetic_order": "none"}, "notes_on_the_results": {"notes": ["Another cut of this face gives 0.92 J/m², as the mean of its two sides.", "Another cut of this face gives 0.96 J/m², as the mean of its two sides."]}, "run_times": {"this_property": ["The learned potential PET-OMat, first guess at the structure, which DFT may not use (8 atoms): 14 s on 4 vCPUs (AMD EPYC).", "The learned potential PET-OMat, screening and relaxations of candidate slabs, 3 runs (at most 112 atoms): from 37 s (1 face) to 3.2 min (13 faces) on 16 vCPUs (AMD EPYC), summing to 4.5 min.", "r²SCAN relaxation in a fixed cell, 6 runs (cell with vacuum): from 16 s (16 atoms, 63 k-points, 4 steps) to 3.1 min (48 atoms, 20 k-points, 5 steps) on 16 vCPUs, summing to 7.5 min.", "r²SCAN single point, 11 runs: from 6 s (8 atoms, 1,352 k-points) to 2.1 min (48 atoms, 42 k-points, cell with vacuum) on 16 vCPUs, summing to 8.2 min.", "Together these used 5.4 vCPU-hours.", "These runs were for 6 cuts of its faces together."]}}